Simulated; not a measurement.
{"formula": "BaLaSe2F", "space_group": "P4/nmm", "property": "band gap", "method": {"name": "HSE06, without phonons or spin–orbit coupling, but for the values that name the coupling", "program": "dft", "known_error": "In our tests on 27 semiconductors to which it gave under 1 eV, HSE06 missed the measured gap by 0.2 eV on average."}, "notes": ["The change that spin–orbit coupling makes to the gap is from HSE06 made self-consistent with it.", "In our tests on 16 gaps under 4 eV, HSE06 with the coupling was 0.2 eV narrower than measured on average, and it can be 1 eV narrower in an ionic crystal."], "values": {"band_gap_eV": 0.9, "gap_type": "direct", "valence_top_at": "Γ", "conduction_bottom_at": "Γ", "least_direct_gap_eV": 0.9, "band_gap_with_spin_orbit_eV": 0.76, "least_direct_gap_with_spin_orbit_eV": 0.76}, "structure": {"origin_choice": 2, "cell": {"a": 4.346, "c": 14.874}, "sites": [["Ba", "2c", 0.25, 0.25, 0.1003], ["La", "2c", 0.25, 0.25, 0.6222], ["Se", "2c", 0.25, 0.25, 0.406], ["Se", "2c", 0.25, 0.25, 0.8049], ["F", "2a", 0.75, 0.25, 0]], "relaxed_in": "r²SCAN+rVV10", "starting_structure": "a calculated one from the Alexandria database"}, "ground_state": {"method": "r²SCAN+rVV10", "program": "dft", "energy_above_hull_meV_per_atom": 115, "band_gap_eV": 0.53, "magnetic_order": "none"}, "run_times": {"this_property": ["HSE06 single point with band energies, 2 runs (10 atoms, bands at 3 k-points): 14 s (18 k-points) and 20 s (50 k-points) on 16 vCPUs (AMD EPYC).", "r²SCAN+SOC single point with band energies (10 atoms, 50 k-points, with a search for the band edges over many further k-points): 16 s on 16 vCPUs (AMD EPYC).", "HSE06+SOC single point (10 atoms, 18 k-points): 62 s on 16 vCPUs (AMD EPYC).", "r²SCAN single point, 2 runs (10 atoms): 11 s (32 k-points) and 20 s (144 k-points) on 4 vCPUs (Intel Xeon).", "r²SCAN single point with band energies, 5 runs (10 atoms, 100 k-points): from 14 s (bands at 9 k-points) to 34 s (bands at 66 k-points) on 4 vCPUs, summing to 96 s.", "Together these used 38 vCPU-minutes."]}}